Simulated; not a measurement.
{"formula": "La2Pt3CuSb4", "space_group": "P-4m2", "property": "Mössbauer parameters", "of": {"nucleus": "121Sb"}, "method": {"name": "r²SCAN", "program": "dft", "known_error": "In our tests its isomer shifts missed 16 measured ones by 0.5 mm/s on average, and its quadrupole couplings missed 83 measured ones of various elements, three of them Sb's, by 10% in the median."}, "notes": ["The parameters are for atoms at rest. Velocities are for the γ ray of 37.13 keV. The coupling is eQVzz, for the ground level's tabulated quadrupole moment Q of −543 mb (Stone, IAEA, INDC(NDS)-0833, 2021). A site's number counts its element's sites in the structure's order.", "The isomer shift is against InSb, from the density at the nucleus by a straight line that is fitted to the measured shifts of 16 sites. In our tests that line put InSb itself at +0.47 mm/s, and not at zero. How well it ranks similar crystals hasn't been tested.", "Spin–orbit coupling is left out, which can move the gradients at and beside Pt and Sb. In our tests it moved some heavy elements' by next to nothing, and Bi's in Bi₂Se₃ by over half."], "caution": "Some of these results are doubtful; see the notes after them.", "structure": {"cell": {"a": 4.673, "c": 10.437}, "sites": [["La", "2g", 0, 0.5, 0.2377], ["Pt", "1a", 0, 0, 0], ["Pt", "2g", 0, 0.5, 0.6242], ["Cu", "1b", 0.5, 0.5, 0], ["Sb", "1c", 0.5, 0.5, 0.5], ["Sb", "1d", 0, 0, 0.5], ["Sb", "2g", 0, 0.5, 0.8752]], "relaxed_in": "r²SCAN", "starting_structure": "a calculated one from the Alexandria database"}, "values": {"sites": {"Sb1": {"isomer_shift_mm_per_s": -0.13, "quadrupole_coupling_mm_per_s": 6.39, "Vzz_1e21_V_per_m2": -14.6, "asymmetry": 0, "Vzz_axis": "along c"}, "Sb2": {"isomer_shift_mm_per_s": -0.06, "quadrupole_coupling_mm_per_s": 6.16, "Vzz_1e21_V_per_m2": -14.0, "asymmetry": 0, "Vzz_axis": "along c"}, "Sb3": {"isomer_shift_mm_per_s": 1.94, "quadrupole_coupling_mm_per_s": -0.32, "Vzz_1e21_V_per_m2": 0.73, "asymmetry": 0.78, "Vzz_axis": "along c (towards a neighbouring Pt)"}}, "mean_isomer_shift_mm_per_s": 0.92}, "ground_state": {"method": "r²SCAN", "program": "dft", "energy_above_hull_meV_per_atom": 66, "magnetic_order": "none"}, "notes_on_the_results": {"notes": ["At Sb3, a coarser mesh of k-points changes the quadrupole coupling by 0.04 mm/s.", "By Löwdin's projections, Sb1's valence shell holds 1.65 s and 3.37 p electrons, of which the p orbital along the axis of Vzz holds 1.25 electrons, and the two across it 1.06 each on average; Sb2's valence shell holds 1.65 s and 3.38 p electrons, of which the p orbital along the axis of Vzz holds 1.25 electrons, and the two across it 1.07 each on average; Sb3's valence shell holds 1.58 s and 3.71 p electrons, of which the p orbital along the axis of Vzz holds 1.22 electrons, and the two across it 1.25 each on average. These counts move charge from anions to cations, so they compare only between sites with like neighbours, and to about 0.03 electron. In our tests an imbalance of under 0.2 electron followed the gradient poorly. In a few test crystals an s electron was worth about −19 mm/s of shift, and a p electron +1."]}, "run_times": {"this_property": ["r²SCAN single point with electric field gradients (10 atoms, 1,690 k-points): 32 s on 16 vCPUs (AMD EPYC).", "r²SCAN single point with electric field gradients (10 atoms, 784 k-points): 69 s on 4 vCPUs (AMD EPYC).", "r²SCAN single point (10 atoms, 384 k-points): 48 s on 4 vCPUs (AMD EPYC).", "Together these used 16 vCPU-minutes."]}}